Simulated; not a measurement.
{"formula": "BaPt4Ge", "space_group": "C2/m", "property": "electric field gradients and quadrupole couplings", "method": {"name": "r²SCAN", "program": "dft", "known_error": "These runs use's own PAW data, which differ from the ground state's."}, "notes": ["The gradients are for atoms at rest. Vzz is the tensor's principal value of largest size. A coupling is the size of eQVzz/h, for the isotope's tabulated quadrupole moment Q (Stone, IAEA, INDC(NDS)-0833, 2021). A site's number counts its element's sites in the structure's order.", "Spin–orbit coupling is left out, which can move the gradients at and beside Pt. In our tests it moved some heavy elements' by next to nothing, and Bi's in Bi₂Se₃ by over half."], "caution": "Some of these results are doubtful; see the notes after them.", "values": {"sites": {"Ba": {"Vzz_1e21_V_per_m2": -6.92, "asymmetry": 0.57, "isotope": "137Ba", "quadrupole_coupling_size_MHz": 39.5, "highest_NQR_line_MHz": 20.8}, "Pt1": {"Vzz_1e21_V_per_m2": -26.9, "asymmetry": 0.19, "Vzz_axis": "at 67° to its shortest bond (to Ge)"}, "Pt2": {"Vzz_1e21_V_per_m2": -12.9, "asymmetry": 0.68, "Vzz_axis": "along b"}, "Pt3": {"Vzz_1e21_V_per_m2": 14.7, "asymmetry": 0.58, "Vzz_axis": "at 69° to its shortest bond (to Ge)"}, "Ge": {"Vzz_1e21_V_per_m2": -8.18, "asymmetry": 0.87, "isotope": "73Ge", "quadrupole_coupling_size_MHz": 38.8, "highest_NQR_line_MHz": 6.04}}}, "structure": {"cell": {"a": 10.226, "b": 7.149, "c": 7.037, "beta": 110.16}, "sites": [["Ba", "4i", 0.1628, 0, 0.7682], ["Pt", "4g", 0, 0.2518, 0], ["Pt", "4i", 0.2018, 0, 0.2601], ["Pt", "8j", 0.1158, 0.3048, 0.4119], ["Ge", "4i", 0.4242, 0, 0.204]], "relaxed_in": "r²SCAN", "starting_structure": "a calculated one from the Alexandria database"}, "ground_state": {"method": "r²SCAN", "program": "dft", "energy_above_hull_meV_per_atom": 101, "magnetic_order": "none"}, "notes_on_the_results": {"notes": ["By Löwdin's projections in the DFT code, Pt1's d orbitals hold 9.04 electrons, and dxy + dx²−y² − (dxz + dyz)/2 − dz² is +0.09, with z along the axis of Vzz; Pt2's d orbitals hold 8.99 electrons, and dxy + dx²−y² − (dxz + dyz)/2 − dz² is −0.06, with z along the axis of Vzz; Pt3's d orbitals hold 9.04 electrons, and dxy + dx²−y² − (dxz + dyz)/2 − dz² is −0.18, with z along the axis of Vzz. These counts move charge from anions to cations, so they compare only between sites with like neighbours, and to about 0.03 electron. A positive imbalance makes Vzz more positive, but uneven p orbitals, which aren't counted, often outweigh it.", "The gradient at Pt1, Pt2 and Pt3 is what is left of large parts that cancel.", "At Ba and Ge, a coarser mesh of k-points may change the gradient by up to a quarter, or by 0.04 × 10²¹ V/m² where it is small.", "We haven't compared a gradient at Pt1, Pt2 and Pt3 with measurement, so the known error doesn't cover it.", "Where the asymmetry is near 1, Vzz's sign and axis say little."]}, "run_times": {"this_property": ["r²SCAN single point with electric field gradients (12 atoms, 800 k-points): 29 s on 16 vCPUs (Intel Xeon).", "r²SCAN single point with electric field gradients on a coarser k-mesh as a check (12 atoms, 384 k-points): 66 s on 4 vCPUs (Intel Xeon).", "r²SCAN single point (12 atoms, 384 k-points): 70 s on 16 vCPUs (Intel Xeon).", "Together these used 31 vCPU-minutes."]}}